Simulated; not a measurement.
{"formula": "La8Ge5As", "space_group": "I-4", "property": "plasma frequency and Fermi velocity", "method": {"name": "r²SCAN", "program": "The DFT code and BoltzTraP2 26.3.1", "known_error": "In our tests on 28 metals, its plasma frequencies missed the measured ones by 13% in the median and were mostly too high, most of all in the magnets Fe and FeSn, at 1.7 and 2.6 times the measured."}, "notes": ["BoltzTraP2 interpolated the bands from 75 irreducible k-points. The sums over the Fermi surface are at 300 K, without spin–orbit coupling. The plasma frequency is Drude's, unscreened. All electrons are taken to have one mean free path λ, which isn't calculated. Correlations that make electrons heavier are left out."], "structure": {"cell": {"a": 9.37, "c": 9.36}, "sites": [["La", "8g", 0.0656, 0.3156, 0.9399], ["La", "8g", 0.0677, 0.1841, 0.309], ["Ge", "2a", 0, 0, 0], ["Ge", "8g", 0.1255, 0.2489, 0.625], ["As", "2c", 0, 0.5, 0.25]], "relaxed_in": "r²SCAN", "starting_structure": "a calculated one from the Alexandria database"}, "values": {"plasma_frequency_eV": 1.36, "rms_fermi_velocity_1e5_m_per_s": 1.47, "resistivity_times_mean_free_path_1e-16_ohm_m2": 46.1, "lowest_plasma_frequency_eV": 1.31, "highest_plasma_frequency_eV": 1.38, "resistivity_times_mean_free_path_along_best_axis_1e-16_ohm_m2": 44.6, "resistivity_times_mean_free_path_along_worst_axis_1e-16_ohm_m2": 49.5}, "ground_state": {"method": "r²SCAN", "program": "dft", "energy_above_hull_meV_per_atom": 6, "magnetic_order": "none"}, "notes_on_the_results": {"notes": ["The plasma frequency is 1.38 eV in the ab plane and 1.31 along c, with a root mean square of 1.36. On their own k-mesh, these sums have 0.96 states per eV and atom at the Fermi level.", "The resistivity times λ is 44.6 × 10⁻¹⁶ Ω m² in the ab plane and 49.5 along c, with a harmonic mean of 46.1."]}, "run_times": {"this_property": ["r²SCAN single point with band energies, 3 runs (14 atoms, 108 k-points): from 21 s (bands at 32 k-points) to 75 s (bands at 320 k-points) on 16 vCPUs (AMD EPYC), summing to 2.1 min.", "BoltzTraP2, band interpolation and Boltzmann transport, 2 runs (14 atoms, 9 bands): 3 s (32 irreducible k-points) and 3 s (75 irreducible k-points) on 4 vCPUs (AMD EPYC).", "Together these used 34 vCPU-minutes."]}}